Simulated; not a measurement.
{"material": "amorphous Al₂O₃", "defect": "Mo in place of Al", "method": "These results are calculated by density functional theory, in the hybrid HSE06 unless a key names another functional. The film is modelled by 6 periodic cells, with no surface, which were chosen from 8 for a low energy and a wide gap. First the learned potential PET-MAD-S 1.6 quenched them from the melt at about 60 K/ps, with springs to keep hot anions from pairing. r²SCAN then aged each by keeping whichever of over 100 local disturbances lowered it, and r²SCAN+rVV10 relaxed it to zero stress. Plain r²SCAN then relaxed its atoms once more. Each site is a random Al atom of a cell. The film only relaxes about the defect, and isn't melted or annealed with it, so an impurity that was there during growth may be bonded otherwise. Our plane-wave PAW DFT code relaxed each charge at fixed volume and spin, first in r²SCAN (500 eV) from distorted starts and from the neighbouring charges' structures, and then in HSE06 (450 eV) from the best of those, at the k-point (¼, ¼, ¼), with Γ too for the band edges. Spin–orbit coupling and zero-point motion are left out. Charged cells have Kumagai and Oba's correction, and vertical levels that of Gake et al., both in our own code, with the film's dielectric constants from perturbation theory in r²SCAN, at Γ in one to three of its cells.", "known_error": "In our tests, mostly on vacancies, H and main-group guests in oxides and nitrides, a site's thermodynamic level in HSE06 moved by 0.05 eV in VASP at the same structures (root mean square), by 0.2 in a cell four times as large, and by 0.2 with 60% more starts, which moved a mean of six sites by 0.1. Most hardly moved, and a few by 1 eV or more. Those starts moved HSE06's vertical levels by 0.4 eV, and formation energies in both HSE06 and r²SCAN by 0.2, apart from two sites in Si₃N₄. Where we compared them, HSE06's gaps of such cells lay from about 1.5 eV under measured ones (SiO₂ and AlN) to about 1 over (Nb₂O₅), so whether a level near an edge is in a real film's gap isn't settled.", "check_against_measurements": "In HSE06, eleven vertical levels in amorphous oxides were 0.9 eV from measured absorption, photoemission and detrapping energies (root mean square), which misses our bar of 0.6, though an absorption also has the attraction that these leave out. The error in a change was 1.2 eV, against 2.1 for predicting none. HSE06's thermodynamic levels in two silicate glasses failed against redox potentials in melts: under 80% of pairs were in order, and changes were worse than predicting none. A melt compensates each charge and these cells don't, and the errors follow the defect's charge, by about 1 eV for each unit.", "definitions": "A level is the Fermi level at which two relaxed charges are equal in energy, whatever barrier lies between them. A vertical level keeps the atoms of its first charge, and has no attraction between electron and hole. Each method's edges are its own highest filled and lowest empty levels of the same cell with nothing added. They can be tail states, and they and the film's own traps can lie on the miscoordinated atoms that a fast quench leaves. U is the level at which a charge gains an electron less that at which it loses one. It is given only at sites where every carrier is on or beside the defect, and the spin on the Mo changes in both steps with no bond between anions made or broken, so its mean needn't be the difference of the mean levels. A carrier counts as spread if under about half of it lies in a sphere of 15 atoms' volume. So small a cell can't hold a shallow, hydrogen-like state. A state with no unpaired electron is spin-restricted. Each method has its own state of each charge, which is the lowest that it found, except that one with a spread carrier has to be 0.7 eV lower to count, and one with a carrier trapped elsewhere 0.5 eV. Charges that weren't tried can be lower, as the film itself can trap further carriers. A bond is any contact within 0.45 Å of the covalent radii's sum that no third atom bridges at over 80°. Formation energies have the Fermi level at the method's own valence edge, and exchange atoms with bcc Mo and fcc Al. They leave out what the glass itself gained, where undoing the defect shows a gain. If the Mo held all the change, its formal valence would be the charge plus 3. An atom's spin or share is that in its Voronoi cell.", "charges_tried": ["+3", "+2", "+1", "0", "−1"], "site": "5 of 6", "place_angstrom": [8.26, 2.24, 7.97], "bonds_of_the_Al_that_was_there_in_r2scan": "O at 1.74, O at 1.77, O at 1.77, O at 1.83 Å", "the_host_cells_atoms_by_number_of_bonds_in_r2scan": {"Al": {"4": 24, "5": 18, "6": 2}, "O": {"2": 4, "3": 58, "4": 4}}, "structure_before_relaxing_made_from_the_r2scan_host": {"lattice_angstrom": [[10.76, 0.053, -0.124], [0.053, 10.451, 0.085], [-0.123, 0.085, 10.452]], "positions_angstrom": {"Al1": [5.57, 2.21, 2.63], "Al2": [6.56, 7.58, 10.44], "Al3": [1.29, 0.27, 4.81], "Al4": [3.82, 8.8, 1.04], "Al5": [1.55, 2.89, 6.32], "Al6": [9.18, 9.46, 0.87], "Al7": [4.74, 8.93, 8.48], "Al8": [1.46, 7.59, 5.53], "Al9": [5.71, 5.03, 8.74], "Al10": [4.79, 2.95, 6.31], "Al11": [0.52, 2.79, 3.82], "Al12": [7.01, 4.79, 1.19], "Al13": [9.42, 7.19, 7.05], "Al14": [5.37, 8.27, 4.06], "Al15": [2.75, 3.85, 2.06], "Al16": [10.48, 10.25, 8.64], "Al17": [10.44, 5.08, 5.86], "Al18": [2.83, 6.94, 2.74], "Al19": [4.54, 10.47, 5.92], "Al20": [7.46, 10.22, 8.78], "Al21": [10.41, 4.63, 1.31], "Al22": [8.62, 9.51, 6.16], "Al23": [3.4, 6.16, 10.21], "Al24": [3.14, 4.82, 4.74], "Al25": [3.12, 3.59, 9.37], "Al26": [5.78, 2.25, 10.0], "Al27": [2.93, 1.21, 8.31], "Al28": [8.92, 5.18, 9.27], "Al29": [6.13, 7.31, 6.44], "Al30": [8.54, 0.95, 3.16], "Al31": [6.01, 5.14, 3.85], "Al32": [3.06, 6.56, 7.48], "Al33": [6.32, 10.14, 1.97], "Al34": [1.05, 0.19, 1.58], "Al35": [1.97, 8.87, 8.66], "Al36": [7.49, 4.44, 6.65], "Al37": [0.41, 7.01, 9.93], "Al38": [7.26, 1.35, 5.45], "Al39": [3.32, 0.72, 3.01], "Al40": [8.61, 3.69, 3.66], "Al41": [7.81, 7.52, 2.64], "Al42": [0.09, 2.44, 9.64], "Al43": [0.0, 8.19, 3.4], "O44": [5.49, 1.46, 5.67], "O45": [1.37, 1.04, 3.14], "O46": [6.76, 8.82, 3.2], "O47": [6.01, 1.39, 1.1], "O48": [0.59, 1.65, 5.54], "O49": [2.71, 6.13, 5.79], "O50": [1.42, 7.17, 3.69], "O51": [3.29, 5.27, 3.04], "O52": [8.05, 2.66, 6.27], "O53": [7.42, 4.56, 4.71], "O54": [8.45, 0.11, 4.7], "O55": [7.04, 1.45, 9.08], "O56": [8.14, 3.91, 8.41], "O57": [0.55, 8.76, 9.71], "O58": [2.18, 8.19, 7.05], "O59": [5.66, 6.67, 4.78], "O60": [8.12, 8.06, 0.96], "O61": [2.06, 6.72, 9.09], "O62": [5.58, 8.93, 0.88], "O63": [3.78, 5.03, 8.49], "O64": [10.69, 9.37, 1.88], "O65": [9.83, 6.63, 8.74], "O66": [9.94, 9.14, 7.24], "O67": [5.09, 0.41, 3.1], "O68": [5.96, 3.98, 10.24], "O69": [1.73, 2.61, 9.02], "O70": [7.2, 2.04, 3.66], "O71": [0.63, 9.15, 4.82], "O72": [3.06, 0.19, 4.79], "O73": [4.6, 7.49, 7.51], "O74": [3.69, 2.42, 2.53], "O75": [8.96, 9.92, 9.63], "O76": [0.31, 1.04, 0.32], "O77": [3.44, 9.02, 9.66], "O78": [9.87, 1.58, 8.32], "O79": [6.56, 5.89, 7.41], "O80": [1.49, 0.12, 8.21], "O81": [6.68, 6.2, 2.35], "O82": [2.82, 10.17, 1.64], "O83": [3.09, 4.43, 0.42], "O84": [3.17, 2.38, 6.88], "O85": [5.46, 9.03, 5.64], "O86": [3.96, 8.22, 3.06], "O87": [7.87, 7.94, 6.38], "O88": [8.11, 0.08, 1.75], "O89": [8.69, 4.37, 1.95], "O90": [10.12, 4.03, 10.1], "O91": [0.2, 6.18, 1.0], "O92": [7.58, 5.92, 10.23], "O93": [5.14, 6.53, 10.01], "O94": [4.21, 10.43, 7.67], "O95": [2.98, 7.2, 1.03], "O96": [8.94, 5.47, 6.64], "O97": [10.19, 4.22, 4.36], "O98": [4.72, 4.14, 5.0], "O99": [0.75, 4.2, 7.04], "O100": [7.59, 0.22, 7.0], "O101": [0.03, 6.78, 6.06], "O102": [9.26, 7.51, 3.5], "O103": [5.93, 3.94, 2.46], "O104": [5.82, 3.59, 7.51], "O105": [4.11, 2.1, 9.4], "O106": [0.99, 3.67, 2.22], "O107": [6.44, 8.82, 8.99], "O108": [2.01, 3.51, 4.68], "O109": [9.7, 2.19, 3.15], "Mo110": [8.26, 2.24, 7.97]}}, "gap_in_hse06_ev": 5.31, "gap_in_r2scan_ev": 4.22, "levels": [{"charges": "+3/+2", "above_valence_edge_in_hse06_ev": 0.59, "below_conduction_edge_in_hse06_ev": 4.72, "above_valence_edge_in_r2scan_ev": -0.08}, {"charges": "+2/+1", "above_valence_edge_in_hse06_ev": 2.01, "below_conduction_edge_in_hse06_ev": 3.3, "above_valence_edge_in_r2scan_ev": 1.4}, {"charges": "+1/0", "above_valence_edge_in_hse06_ev": 3.28, "below_conduction_edge_in_hse06_ev": 2.03, "above_valence_edge_in_r2scan_ev": 2.53}, {"charges": "0/−1", "above_valence_edge_in_hse06_ev": 5.05, "below_conduction_edge_in_hse06_ev": 0.26, "above_valence_edge_in_r2scan_ev": 4.21}], "vertical_levels": [{"from_charge": "+3", "to_charge": "+2", "above_valence_edge_in_hse06_ev": 1.82, "below_conduction_edge_in_hse06_ev": 3.49}, {"from_charge": "+2", "to_charge": "+3", "above_valence_edge_in_hse06_ev": -0.54, "below_conduction_edge_in_hse06_ev": 5.85, "notes_on_hse06": ["Here it lies within the valence band."]}, {"from_charge": "+2", "to_charge": "+1", "above_valence_edge_in_hse06_ev": 3.62, "below_conduction_edge_in_hse06_ev": 1.7}, {"from_charge": "+1", "to_charge": "+2", "above_valence_edge_in_hse06_ev": 0.23, "below_conduction_edge_in_hse06_ev": 5.08}, {"from_charge": "+1", "to_charge": "0", "above_valence_edge_in_hse06_ev": 4.81, "below_conduction_edge_in_hse06_ev": 0.5}, {"from_charge": "0", "to_charge": "+1", "above_valence_edge_in_hse06_ev": 1.63, "below_conduction_edge_in_hse06_ev": 3.69}, {"from_charge": "−1", "to_charge": "0", "above_valence_edge_in_hse06_ev": 3.35, "below_conduction_edge_in_hse06_ev": 1.96}], "u_by_charge_in_hse06_ev": {"+2": 1.42, "+1": 1.27, "0": 1.78}, "states_in_hse06": [{"charge": "+3", "unpaired_electrons": 0, "lowest_of_the_charges_tried_at_fermi_levels": "below 0.59 eV", "formation_energy_in_r2scan_ev": 1.55, "correction_included_in_hse06_ev": 2.7, "bonds_of_the_added_Mo": "O at 1.70, O at 1.78, O at 1.84, O at 1.92, O at 2.17, O at 2.20 Å", "unpaired_electrons_tried_in_either_method": [0, 2], "starts": {"HSE06": 1, "r²SCAN": 16}, "largest_force_ev_per_angstrom": 0.018, "relaxed_positions_of_atoms_that_moved_over_0.15_angstrom": {"Al2": [6.47, 7.68, 10.54], "Al9": [5.79, 5.35, 9.0], "Al13": [9.5, 7.35, 7.2], "Al16": [10.56, 10.25, 8.81], "Al17": [10.35, 4.98, 6.01], "Al20": [7.5, 10.07, 8.77], "Al28": [8.98, 5.25, 9.06], "Al36": [7.29, 4.67, 6.42], "Al38": [7.2, 1.26, 5.27], "O52": [8.34, 2.47, 6.1], "O55": [6.92, 1.31, 9.06], "O56": [8.2, 3.59, 8.81], "O63": [3.95, 5.0, 8.49], "O76": [0.32, 0.94, 0.14], "O79": [6.4, 5.85, 7.37], "O90": [10.2, 4.12, 10.0], "O92": [7.47, 5.88, 9.97], "O93": [5.09, 6.6, 10.15], "O96": [8.88, 5.23, 7.07], "O99": [0.65, 4.02, 7.12], "O101": [-0.1, 6.68, 6.14], "O104": [6.32, 3.31, 7.21], "Mo110": [8.11, 2.2, 7.85]}}, {"charge": "+2", "unpaired_electrons": 1, "carriers": "on or beside the defect", "lowest_of_the_charges_tried_at_fermi_levels": "above 0.59 eV and below 2.01 eV", "formation_energy_in_r2scan_ev": 1.47, "correction_included_in_hse06_ev": 1.31, "bonds_of_the_added_Mo": "O at 1.74, O at 1.84, O at 1.93, O at 1.98, O at 2.21, O at 2.28 Å", "atoms_with_most_spin": [{"atom": "Mo110", "spin": 0.75}], "unpaired_electrons_tried_in_either_method": [1], "starts": {"HSE06": 1, "r²SCAN": 9}, "largest_force_ev_per_angstrom": 0.016, "relaxed_positions_of_atoms_that_moved_over_0.15_angstrom": {"Al8": [1.35, 7.47, 5.59], "Al9": [5.79, 5.32, 8.97], "Al13": [9.54, 7.45, 7.24], "Al16": [10.55, 10.33, 8.8], "Al17": [10.34, 4.94, 6.06], "Al28": [8.95, 5.16, 9.06], "Al36": [7.3, 4.56, 6.43], "O52": [8.24, 2.55, 6.09], "O55": [6.85, 1.28, 9.09], "O56": [8.14, 3.5, 9.14], "O76": [0.32, 0.95, 0.15], "O90": [10.27, 4.15, 10.0], "O92": [7.44, 5.87, 9.97], "O96": [8.89, 4.97, 7.16], "O101": [-0.14, 6.66, 6.17], "O104": [6.25, 3.35, 7.34], "Mo110": [8.09, 2.28, 7.91]}}, {"charge": "+1", "unpaired_electrons": 2, "carriers": "on or beside the defect", "lowest_of_the_charges_tried_at_fermi_levels": "above 2.01 eV and below 3.28 eV", "formation_energy_in_r2scan_ev": 2.87, "correction_included_in_hse06_ev": 0.44, "bonds_of_the_added_Mo": "O at 1.89, O at 1.92, O at 1.95, O at 1.99, O at 2.20, O at 2.27 Å", "atoms_with_most_spin": [{"atom": "Mo110", "spin": 1.57}, {"atom": "O56", "spin": 0.1, "from_the_added_atom_angstrom": 1.9, "bonds": "Al at 1.74, Mo at 1.89, Al at 1.97 Å"}], "unpaired_electrons_tried_in_either_method": [0, 2], "starts": {"HSE06": 1, "r²SCAN": 12}, "largest_force_ev_per_angstrom": 0.041, "relaxed_positions_of_atoms_that_moved_over_0.15_angstrom": {"Al17": [10.53, 5.2, 5.78], "Al26": [5.62, 2.22, 10.06], "Al36": [7.62, 4.6, 6.44], "Al38": [7.17, 1.37, 5.32], "O52": [7.92, 2.75, 6.13], "O53": [7.49, 4.62, 4.58], "O55": [6.82, 1.22, 9.24], "O56": [8.26, 4.09, 8.23], "O79": [6.44, 5.71, 7.25], "O96": [8.99, 5.62, 6.45], "O98": [4.79, 4.14, 5.13], "O104": [5.9, 3.26, 7.76], "O105": [3.97, 2.08, 9.49], "Mo110": [7.92, 2.24, 7.99]}}, {"charge": "0", "unpaired_electrons": 3, "carriers": "on or beside the defect", "lowest_of_the_charges_tried_at_fermi_levels": "above 3.28 eV and below 5.05 eV", "formation_energy_in_r2scan_ev": 5.39, "bonds_of_the_added_Mo": "O at 2.02, O at 2.04, O at 2.07, O at 2.12, O at 2.17, O at 2.20 Å", "atoms_with_most_spin": [{"atom": "Mo110", "spin": 2.38}, {"atom": "O55", "spin": 0.11, "from_the_added_atom_angstrom": 2.1, "bonds": "Al at 1.71, Al at 1.73, Mo at 2.07 Å"}, {"atom": "O52", "spin": 0.11, "from_the_added_atom_angstrom": 2.0, "bonds": "Al at 1.76, Al at 1.83, Mo at 2.04 Å"}, {"atom": "O78", "spin": 0.1, "from_the_added_atom_angstrom": 2.1, "bonds": "Al at 1.77, Al at 1.86, Mo at 2.12 Å"}], "other_minima": [{"uncorrected_energy_over_this_in_hse06_ev": 0.54, "unpaired_electrons": 1}], "unpaired_electrons_tried_in_either_method": [1, 3], "starts": {"HSE06": 2, "r²SCAN": 13}, "largest_force_ev_per_angstrom": 0.012, "relaxed_positions_of_atoms_that_moved_over_0.15_angstrom": {"Al9": [5.96, 4.7, 8.59], "Al17": [10.54, 5.17, 5.77], "Al20": [7.47, 10.09, 8.89], "Al22": [8.46, 9.54, 6.2], "Al26": [5.64, 2.16, 10.1], "Al36": [7.64, 4.59, 6.34], "Al38": [7.22, 1.46, 5.34], "O47": [5.9, 1.4, 1.22], "O52": [8.05, 2.83, 6.04], "O53": [7.5, 4.7, 4.51], "O55": [6.86, 1.13, 9.43], "O56": [7.91, 4.2, 8.29], "O61": [2.11, 6.57, 9.07], "O63": [3.93, 4.91, 8.43], "O79": [6.35, 5.62, 7.06], "O90": [10.02, 3.96, 10.0], "O91": [0.15, 6.08, 0.86], "O93": [5.07, 6.59, 10.22], "O96": [9.02, 5.58, 6.5], "O104": [5.85, 3.08, 7.71], "O105": [3.98, 2.05, 9.5], "Mo110": [7.85, 2.21, 7.96]}}, {"charge": "−1", "unpaired_electrons": 2, "carriers": "on or beside the defect", "lowest_of_the_charges_tried_at_fermi_levels": "above 5.05 eV", "formation_energy_in_r2scan_ev": 9.61, "correction_included_in_hse06_ev": 0.02, "bonds_of_the_added_Mo": "O at 2.11, O at 2.12, O at 2.17, O at 2.18, O at 2.20, O at 2.21, Al at 2.48 Å", "atoms_with_most_spin": [{"atom": "Mo110", "spin": 1.65}], "other_minima": [{"uncorrected_energy_over_this_in_hse06_ev": 0.37, "unpaired_electrons": 4, "carriers": "some trapped elsewhere in the film"}], "unpaired_electrons_tried_in_either_method": [0, 2, 4], "starts": {"HSE06": 2, "r²SCAN": 12}, "largest_force_ev_per_angstrom": 0.035, "relaxed_positions_of_atoms_that_moved_over_0.15_angstrom": {"Al9": [6.01, 4.64, 8.53], "Al17": [10.54, 5.19, 5.77], "Al20": [7.47, 10.09, 8.97], "Al22": [8.4, 9.52, 6.22], "Al26": [5.66, 2.17, 10.1], "Al31": [5.99, 5.23, 3.72], "Al36": [7.67, 4.63, 6.33], "Al38": [7.26, 1.58, 5.44], "Al42": [0.0, 2.37, 9.51], "O47": [5.92, 1.42, 1.23], "O52": [8.26, 3.0, 5.85], "O53": [7.49, 4.83, 4.49], "O54": [8.33, 0.2, 4.8], "O55": [6.85, 1.16, 9.4], "O56": [7.89, 4.2, 8.24], "O59": [5.55, 6.7, 4.65], "O61": [2.11, 6.58, 9.07], "O63": [3.91, 4.92, 8.43], "O69": [1.66, 2.65, 8.89], "O78": [9.85, 1.46, 8.22], "O79": [6.33, 5.62, 7.03], "O90": [9.99, 3.95, 10.0], "O91": [0.15, 6.06, 0.88], "O93": [5.05, 6.61, 10.29], "O95": [2.83, 7.21, 1.02], "O96": [9.04, 5.61, 6.5], "O100": [7.42, 0.05, 7.2], "O104": [5.83, 3.08, 7.63], "O105": [3.98, 2.06, 9.5], "O107": [6.46, 8.68, 9.1], "Mo110": [7.82, 2.13, 7.79]}}]}